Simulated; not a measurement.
{"formula": "SbTeI", "space_group": "C2/m", "property": "relaxed structure and ground state", "method": {"name": "HSEsol", "program": "dft", "in_general": "The crystal is relaxed with density functional theory in a plane-wave PAW code, using HSEsol, a hybrid of PBEsol with a quarter of exact exchange at short range, with spin. DFT starts from a learned potential's guess (PET-MAD or PET-OMat) where that lies near the starting structure, and from the starting structure too where the guess goes far. A few collinear magnetic orders are tried wherever a moment survives, and the relaxation keeps the starting symmetry unless such an order lowers it. All this is at 0 K, for perfectly ordered crystals, without zero-point energy, spin–orbit coupling, a Hubbard U or long-range dispersion forces. Here r²SCAN relaxes each crystal first and searches its magnetic orders. HSEsol then relaxes it again on a coarser k-mesh, and its energy is corrected to the usual mesh by the change that r²SCAN shows between the two. In HSE06, where we tested it, that leaves an error of about 2 meV per atom in an insulator, and up to 20 in a metal. Where both functionals give a crystal no moments and a gap of over 0.15 eV, and r²SCAN shows that the coarser mesh displaces its structure, that is corrected in the same way.", "caveats": ["Spin–orbit coupling, which is left out, may narrow this gap. In our tests on 207 iodides, pooled over methods from PBE and r²SCAN to hybrids and G₀W₀, it took 0.2 eV off the gap in the median, and up to 0.5.", "HSEsol keeps HSE06's screening length, which HSE06's authors chose partly by its agreement with 13 solids' measured band gaps, and this crystal may have been among them.", "It is sometimes given in P-1, a subgroup of this structure's C2/m."]}, "values": {"volume_Å3_per_atom": 34.88, "density_g_per_cm3": 5.97, "formation_energy_eV_per_atom": -0.255, "band_gap_eV": 1.15, "least_direct_gap_eV": 1.64, "magnetic_order": "none"}, "structure": {"cell": {"a": 13.9, "b": 4.214, "c": 9.254, "beta": 129.46}, "sites": [["Sb", "4i", 0.1322, 0, 0.2526], ["Te", "4i", 0.1778, 0, 0.5951], ["I", "4i", 0.4231, 0, 0.1374]], "relaxed_in": "HSEsol", "starting_structure": "a measured one from the Crystallography Open Database", "before_relaxation": {"space_group": "C2/m", "cell": {"a": 13.676, "b": 4.228, "c": 9.194, "beta": 128.59}, "sites": [["Sb", "4i", 0.1342, 0, 0.2534], ["Te", "4i", 0.174, 0, 0.5944], ["I", "4i", 0.4184, 0, 0.1365]]}}, "measured": ["Measured at an unlisted temperature: a = 13.676 Å, b = 4.228 Å, c = 9.194 Å and β = 128.59° (Ibanez et al., Journal of Solid State Chemistry, 1983; COD 1008205). The relaxed volume is 0.7% larger. In the measured cell, the relaxed fractional coordinates put every atom within 0.06 Å of its measured place."], "notes_on_the_results": {"notes": ["Relaxed SbTeI: space group C2/m, 6 atoms in the primitive cell, 34.88 Å³ per atom, 5.97 g/cm³", "Neighbours: Sb has 3 Te (1 at 2.81 and 2 at 2.94 Å) and 2 I at 3.18 Å. Te has 3 Sb (1 at 2.81 and 2 at 2.94 Å). I has 2 Sb at 3.18 Å (83° apart). The shortest Sb–Sb distance is 3.68 Å.", "The strongest bonds, judged by their lengths, form chains, and the shortest contact between those is Sb–Sb at 3.68 Å.", "Formation energy: −0.255 eV per atom, from rhombohedral Sb (space group R-3m), trigonal Te (space group P3_121) and solid I₂ (space group Cmce).", "Magnetism: no moments.", "r²SCAN had relaxed the crystal to 37.79 Å³ per atom.", "Band gap (HSEsol): 1.15 eV, indirect, from a point near k = (0, 0.15, 0) to a point near k = (0.23, 0, 0.39). The least direct gap is 1.64 eV, at the zone-boundary point k = (0, 0, 0.5). Spin–orbit coupling, which is left out, may narrow this gap. In our tests on 207 iodides, pooled over methods from PBE and r²SCAN to hybrids and G₀W₀, it took 0.2 eV off the gap in the median, and up to 0.5. On this structure r²SCAN's gap is 0.94 eV, and its least direct gap is 1.37 eV. Here k is in the reciprocal axes of the conventional cell."]}, "run_times": {"this_calculation": ["r²SCAN single point, 3 runs (6 atoms): from 10 s (24 k-points) to 22 s (192 k-points) on 4 vCPUs, summing to 48 s.", "r²SCAN relaxation (6 atoms, 81 k-points, 11 steps): 56 s on 4 vCPUs (AMD EPYC).", "r²SCAN relaxation (6 atoms, 200 k-points, 3 steps): 10 s on 16 vCPUs (AMD EPYC).", "HSEsol relaxation (6 atoms, 24 k-points, 9 steps): 4.8 min on 16 vCPUs (AMD EPYC).", "r²SCAN single point with band energies (6 atoms, 120 k-points, bands at 169 k-points): 13 s on 16 vCPUs (Intel Xeon).", "r²SCAN single point with band energies, 2 runs (6 atoms, 120 k-points): 8 s (bands at 40 k-points) and 16 s (bands at 20 k-points) on 4 vCPUs.", "HSEsol single point with band energies (6 atoms, 81 k-points, bands at 5 k-points): 91 s on 16 vCPUs (AMD EPYC).", "Together these used 1.9 vCPU-hours."]}}